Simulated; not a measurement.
{"formula": "Rb3Ti3O(PO4)3(P2O7)", "space_group": "Pca2_1", "property": "a calculation that gave no result", "of": "the gap in a hybrid made for molecules, with unscreened exchange at long range", "method": {"name": "a long-range corrected hybrid, starting from the crystal as relaxed in r²SCAN", "program": "The DFT code and perhaps", "settings": {"hybrid": "CAM-B3LYP"}, "in_general": "CAM-B3LYP (Yanai et al., 2004) and LC-ωPBE (Vydrov and Scuseria, 2006) lack a crystal's screening. Spin–orbit coupling and zero-point motion are left out. Allowing for those, in our tests CAM-B3LYP's gaps were 1 to 3 eV too wide in semiconductors and main-group oxides, and LC-ωPBE's 4 to 5, reaching 5 and 7 with partly filled d shells. CAM-B3LYP was within about 1 eV in alkali halides and alkaline-earth fluorides. The DFT code gives the levels and the moments. Our own scripts find the band edges, taking levels between the k-mesh's points from a like hybrid of shorter range."}, "notes": ["Its times may leave out other runs that it had begun."], "structure": {"cell": {"a": 18.358, "b": 6.316, "c": 14.847}, "sites": [["Rb", "4a", 0.1486, 0.1321, 0], ["Rb", "4a", 0.1534, 0.1291, 0.5536], ["Rb", "4a", 0.176, 0.1513, 0.2785], ["Ti", "4a", 0.0444, 0.7439, 0.1528], ["Ti", "4a", 0.0514, 0.7441, 0.3897], ["Ti", "4a", 0.1476, 0.7524, 0.7811], ["P", "4a", 0.0025, 0.2457, 0.4204], ["P", "4a", 0.0101, 0.755, 0.6236], ["P", "4a", 0.1024, 0.2547, 0.7775], ["P", "4a", 0.2225, 0.641, 0.1284], ["P", "4a", 0.2269, 0.6437, 0.4373], ["O", "4a", 0.0164, 0.7587, 0.0198], ["O", "4a", 0.0285, 0.759, 0.5236], ["O", "4a", 0.0358, 0.4407, 0.1469], ["O", "4a", 0.0393, 0.0562, 0.1481], ["O", "4a", 0.0487, 0.4408, 0.3974], ["O", "4a", 0.0509, 0.0558, 0.3958], ["O", "4a", 0.0537, 0.2527, 0.8612], ["O", "4a", 0.0593, 0.2512, 0.6895], ["O", "4a", 0.067, 0.7594, 0.8627], ["O", "4a", 0.0705, 0.7481, 0.2696], ["O", "4a", 0.0818, 0.762, 0.6781], ["O", "4a", 0.1477, 0.7469, 0.117], ["O", "4a", 0.1509, 0.4527, 0.7795], ["O", "4a", 0.1546, 0.0645, 0.7805], ["O", "4a", 0.1556, 0.755, 0.4124], ["O", "4a", 0.2112, 0.7593, 0.8881], ["O", "4a", 0.2219, 0.4058, 0.1316], ["O", "4a", 0.2277, 0.4089, 0.4316], ["O", "4a", 0.2341, 0.7237, 0.5405], ["O", "4a", 0.2358, 0.7554, 0.7039]], "relaxed_in": "r²SCAN", "starting_structure": "a measured one from the Crystallography Open Database"}, "notes_on_the_results": {"notes": ["The run of CAM-B3LYP didn't finish."]}, "run_times": {"this_calculation": ["CAM-B3LYP single point (124 atoms, 4 k-points): 16 min on 32 vCPUs (AMD EPYC).", "The DFT code, double-range-separated hybrid single point with band energies, unfinished (124 atoms, 4 k-points, bands at 1 k-point): 13 h on 32 vCPUs (Intel Xeon).", "Together these used 408 vCPU-hours."]}}